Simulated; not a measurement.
{"formula": "RbVBr3", "space_group": "P-3c1", "property": "relaxed structure and formation energy", "method": {"name": "r²SCAN+U+rVV10 (U = 1 eV on V)", "program": "dft", "known_error": "On oxides and halides with a U in our tests, it missed measured formation enthalpies by 0.03 eV per atom and volumes by 2% on average. Its competing phases and elements may have used any of our builds. Put on one zero, their energies agreed within 0.13 meV per atom in nine of ten, but about one magnetic run in fifty ended in another state."}, "notes": ["The hull is built from a list of measured and predicted phases of these elements, in the same method. Most of those were relaxed by a learned potential and then loosely by DFT, which in a few left the potential's cell as it was.", "The energies of the metals with a U, and of O₂, F₂ and Cl₂, each have a shift that is fitted to measured formation enthalpies.", "A label such as V1 counts that element's sites, in the structure's order.", "The formation energy is relative to bcc Rb, V's fitted energy and solid Br₂.", "In our tests on five chlorides and bromides, the gap in r²SCAN with a U was up to 1.5 eV too narrow.", "r²SCAN+U+rVV10 can choose the wrong magnetic order, or give one to a crystal that really has none."], "structure": {"cell": {"a": 12.775, "c": 6.285}, "sites": [["Rb", "6f", 0.3324, 0, 0.25], ["V", "2b", 0, 0, 0], ["V", "4d", "1/3", "2/3", 0.0387], ["Br", "6f", 0.8343, 0, 0.25], ["Br", "12g", 0.1675, 0.5012, 0.7892]], "relaxed_in": "r²SCAN+U+rVV10 (U = 1 eV on V)", "before_relaxation": {"source": "a calculated one from the Materials Project", "space_group": "P-3c1", "cell": {"a": 12.892, "c": 6.458}, "sites": [["Rb", "6f", 0.3322, 0, 0.25], ["V", "2b", 0, 0, 0], ["V", "4d", "1/3", "2/3", 0.027], ["Br", "6f", 0.8372, 0, 0.25], ["Br", "12g", 0.1707, 0.5044, 0.7777]]}}, "values": {"formation_energy_eV_per_atom": -1.558, "energy_above_hull_meV_per_atom": 0, "band_gap_eV": 3.16, "gap_is_direct": false, "least_direct_gap_eV": 3.18, "density_g_per_cm3": 4.22, "volume_Å3_per_atom": 29.61, "magnetic_order": "antiferromagnetic", "kind_of_order_is_decided_in_this_method": true, "net_moment_μB_per_formula_unit": 0.0, "dimensions_of_bonding": 3, "is_polar": false, "nearest_neighbours_Å": {"V–Br": 2.63, "Rb–Br": 3.61}, "neighbours": {"Rb": "12 Br at 3.61 to 4.01 Å [RbBr₁₂ anticuboctahedron]", "V1": "6 Br at 2.64 Å and 2 V at 3.14 Å [VBr₆ octahedron]", "V2": "6 Br (3 at 2.63 and 3 at 2.64 Å) and 2 V at 3.14 Å [VBr₆ octahedron]", "Br1": "2 V at 2.64 Å (73° apart) and 4 Rb (2 at 3.68 and 2 at 3.80 Å)", "Br2": "2 V at 2.63 and 2.64 Å (73° apart) and 4 Rb (1 at 3.61, 2 at 3.70 and 1 at 4.01 Å)"}, "lowest_mixture_of_other_formulas": [{"formula": "Rb4VBr6", "space_group": "R-3c", "share_of_atoms": 0.55, "formation_energy_eV_per_atom": -1.79, "structure_is_by_analogy": true}, {"formula": "VBr2", "space_group": "P-3m1", "share_of_atoms": 0.45, "formation_energy_eV_per_atom": -1.209, "structure_is_from": "the Materials Project"}], "energy_above_that_mixture_meV_per_atom": -30}, "measured": ["Measured at an unlisted temperature, in space group P6_3cm: a = 12.746 Å and c = 6.248 Å (Hauser et al., Journal of Solid State Chemistry 56, 343, 1985; COD 1530071). The relaxed volume is 1.1% larger. The relaxed crystal has another symmetry than the measured one: its cell's shape differs by strains of up to 0.2%, and its atoms are displaced by up to 0.17 Å.", "The measured magnetic order is antiferromagnetic, in a triangular pattern, by susceptibility and torque measurements, at low temperature, for the crystal whose published structure has space group P6_3cm (Tanaka et al., Journal of the Physical Society of Japan, 1992).", "The measured ordered moment of its V atoms is 1.53 μB, at a low temperature, by neutron scattering, for the crystal whose published structure has space group P6_3cm (quoted by Collins and Petrenko, arXiv:cond-mat/9706153, 1997).", "The measured Néel temperature is 28 K, by susceptibility and torque measurements, for the crystal whose published structure has space group P6_3cm (Tanaka et al., Journal of the Physical Society of Japan, 1992).", "A real order can be non-collinear, or repeat over a longer distance than any of the few arrangements that are calculated.", "An ordered moment that is measured by neutrons includes the orbital part, and in an antiferromagnet is lowered by zero-point fluctuations of the spins, while a calculated one is the spin within a sphere.", "Measured on RbVBr3 (P63/mmc): volume 29.85 Å³/atom (diffraction)."], "notes_on_the_results": {"notes": ["DFT reaches this structure both by itself and after a learned potential has taken the relaxation's first steps. No distortion of lower symmetry was looked for, except any that an order of spins or orbitals brings, so the crystal may be unstable against one.", "Through its 6 Br, each V shares faces with 2 V. That count leaves out Rb.", "Another structure of this formula, a measured one (COD 1530069) in space group P6_3/mmc, is level with the crystal, and has nearly the same volume.", "Occupations of the d shells' natural orbitals, out of 1 for each spin, with U = 1 eV on V: V1, majority 0.99 × 2, 0.97, 0.17 × 2 and minority 0.14 × 2, 0.06, 0.03 × 2; V2, majority 0.99 × 2, 0.97, 0.17 × 2 and minority 0.14 × 2, 0.06, 0.03 × 2.", "The band gap is indirect, from A to a point near k = (0.33, 0.33, 0.24). The least direct gap lies at M. Here k is in the reciprocal axes of the conventional cell."]}, "run_times": {"relaxation_and_ground_state": ["The learned potential PET-OMat, first guess at the structure, which DFT may not use (30 atoms): 11 s on 4 vCPUs (AMD EPYC).", "r²SCAN+U+rVV10 single point, 35 runs (spin-polarised): from 12 s (30 atoms, 16 k-points, light settings) to 67 s (60 atoms, 36 k-points, light settings) on 16 vCPUs (AMD EPYC), summing to 11 min.", "r²SCAN+U+rVV10 relaxation, 3 runs (30 atoms, spin-polarised): from 23 s (9 k-points, 5 steps) to 37 s (16 k-points, 6 steps) on 16 vCPUs (AMD EPYC), summing to 93 s.", "r²SCAN+U+rVV10 single point (30 atoms, 16 k-points, light settings): 55 s on 4 vCPUs (AMD EPYC).", "r²SCAN+U+rVV10 single point with band energies, 2 runs (30 atoms, 45 k-points, spin-polarised): 45 s (bands at 35 k-points) and 1.7 min (bands at 62 k-points) on 16 vCPUs (AMD EPYC).", "Together these used 4.1 vCPU-hours."]}}